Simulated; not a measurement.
{"formula": "In3AlO6", "space_group": "R-3", "property": "point defect", "of": {"defect": "In on Al's site", "site": ["Al", "3b", 0, 0, 0.5]}, "method": {"name": "r²SCAN supercell at one k-point, searched from several starting structures in PBEsol, corrected for its size, and set against HSE06's band edges", "program": "VASP 6.6.1, with our DFT code for the band edges and the permittivity, and pydefect 0.10.1 for the correction"}, "notes": ["O₂ is taken as no richer than at 1000 K and 1 bar, and all else is at 0 K.", "An electron that might trap itself beside it wasn't sought. Only the nearest neighbours are listed, so longer bonds may be left out. HSE06 often makes so wide a gap too narrow, by a few tenths of an eV or, in the widest, by over 2 eV, so levels may lie further from one edge or both than is given, and one just inside the true gap may be missed. The edges' error also passes into the formation energies of charged states, and of those with a shallow or localised carrier.", "The remaining notes are on the crystal's structure and ground state.", "The gap of an oxide of Zn, Cd, In or tetravalent Sn in r²SCAN is often half the real one."], "caution": "Some of these results are doubtful; see the notes after them.", "values": {"host_band_gap_eV": 3.34, "stable_charges": [0], "transition_levels": [], "formation_energy_with_fermi_level_at_valence_band_top_eV": {"0": 0.44}, "formation_energy_with_fermi_level_in_mid_gap_eV": 0.44, "growth_for_these_energies": {"favours_the_defect": "most", "chemical_potentials_from_elements_at_0_K_eV": {"In": 0.0, "Al": -3.64}, "in_equilibrium_with": ["the phases into which the crystal would decompose, in its place", "solid Al₂O₃ from the Materials Project", "solid In₂O₃ from the Materials Project"]}}, "structure": {"cell": {"a": 8.851, "c": 10.459}, "sites": [["In", "18f", 0.0422, 0.267, 0.2066], ["Al", "3a", 0, 0, 0], ["Al", "3b", 0, 0, 0.5], ["O", "18f", 0.0246, 0.1979, 0.4031], ["O", "18f", 0.0265, 0.1829, 0.8877]], "relaxed_in": "r²SCAN", "starting_structure": "a calculated one from the Alexandria database"}, "ground_state": {"method": "r²SCAN", "program": "our DFT code", "energy_above_hull_meV_per_atom": 25, "magnetic_order": "none"}, "notes_on_the_results": {"notes": ["Charges from +2 to −2 were calculated, in a supercell of 80 atoms whose images lie 10.5 Å apart. There, at one mean-value k-point, away from Γ, VASP relaxed 16 defect structures with PBEsol, and then, with r²SCAN, the best at each charge that the defect held. A relaxation stops, often at its first step in the second functional, once it is predicted to gain under 4 meV more in the first or 8 meV in the second, and that gain is counted. One that runs out of steps may have up to 50 meV left. The size correction (after Kumagai and Oba) uses a static permittivity of 10.0 to 11.1 by axis. Of two sites it is on the one that is lowest at a charge of 0, by 0.68 eV in PBEsol. Its other charges were started only there, and on another site its levels may differ.", "Aligned by the mean electrostatic potential, HSE06's valence-band top lies 0.76 eV below r²SCAN's, and its conduction-band bottom 0.20 eV above r²SCAN's, whose gap is 2.38 eV with the supercell's settings. Unless it is said below, a deep level stays put while those edges move, so its depth changes by that edge's shift.", "At a charge of 0, it has 6 O at 2.12 Å, where Al had 6 O at 1.94 Å. At a charge of +1 the defect has the localised hole. It is shared by two O, which close from 2.59 to 2.46 Å and hold 38% and 26% of its orbital.", "These energies put the crystal 25 meV per atom above its competing phases of other formulas, which is within the functional's error, so it is taken as level with them, which narrows the chemical potentials' range or fixes them.", "The following capture's numbers are only for information, and aren't settled, since the energy of one of its two charges isn't. At a charge of +1 the defect can capture an electron from the conduction-band bottom, which frees 2.90 eV. The atoms then move, by 1.9 amu^½ Å in mass-weighted distance, and give 0.73 eV to phonons, so the emission peaks at 2.17 eV. Of that relaxation, 0.29 eV is the correction for the cell's size, mostly for the ions' polarisation beyond it. The motion and its forces are only those within the cell. By the forces that set off that motion, the phonons' mean energy is 58 meV, and so the Huang–Rhys factor is 13. That makes the band 0.49 eV wide at half its height in the cold, and 0.54 eV at 300 K. The two states' parabolas cross 1.6 eV up, which is the classical barrier to capture without light. Any error in HSE06's gap passes into these energies.", "A hole traps itself beside it by 0.43 eV, and in the perfect crystal by 0.36 eV, so the defect hardly binds it, and the energy and levels at a charge of +1 aren't counted.", "These numbers aren't settled, and are only for information. With the Fermi level at the valence-band top, the formation energy came out at 1.59 eV at a charge of +2 and 0.01 eV at +1. A localised carrier's energy is from an orbital of the distorted cell without it, and moves with its band edge from r²SCAN to HSE06. Counted from the valence-band top, the runs put the level (+1/0) at 0.43 eV."], "on_the_method": {"known_error": "This sort of defect wasn't checked systematically, but donors' levels deeper than 0.1 eV were 0.4 eV from measured ones on average, and anion vacancies' 0.6 eV; formation energies were 0.5 eV off for Schottky and Frenkel pairs, nearly all in halides, and a like calculation of neutral oxygen vacancies was 0.8 eV off."}}, "run_times": {"this_property": ["Our DFT code, r²SCAN single point (20 atoms, 54 k-points): 8 s on 4 vCPUs (AMD EPYC).", "Our DFT code, HSE06 single point with band energies (20 atoms, 54 k-points, bands at 2 k-points): 81 s on 16 vCPUs (AMD EPYC).", "Our DFT code, r²SCAN single point with band energies (20 atoms, 81 k-points, bands at 4 k-points): 9 s on 4 vCPUs (AMD EPYC).", "Our DFT code, r²SCAN DFPT Γ-point phonons, permittivity and Born charges with their ground state (20 atoms, 81 k-points, further k-points of its own for the field's response): 68 s on 16 vCPUs (AMD EPYC).", "pydefect, finite-size charge corrections, 16 runs: 2 to 3 s each on 4 vCPUs, summing to 35 s.", "Its runs, timed or not, include those on the perfect crystal, and any on an element, but not those behind its hull of competing phases."]}}